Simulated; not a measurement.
{"formula": "Rb2CeMnO4", "space_group": "P2/m", "property": "magnetic ground state among collinear orders", "method": {"name": "r²SCAN+U (U = 1 eV on Ce and 1.7 eV on Mn)", "program": "dft", "known_error": "On oxides and halides with a U in our tests, it told rightly whether a magnet has a net moment or is an antiferromagnet in 158 of 184, missed measured ordered moments by 0.3 μB on average, and gave an order to 10 of 11 that really have none."}, "notes": ["The moments are spins alone, and a site's is that within a sphere whose radius is about 0.4 of its atom's shortest bond.", "A label such as O2 counts that element's sites, in the structure's order.", "In our tests on oxides of divalent Mn or Ni, the gap in r²SCAN with a U was mostly too narrow, by up to 1.8 eV."], "caution": "Some of these results are doubtful; see the notes after them.", "structure": {"cell": {"a": 5.789, "b": 3.55, "c": 6.755, "beta": 106.96}, "sites": [["Rb", "1a", 0, 0, 0], ["Rb", "1e", 0.5, 0.5, 0], ["Ce", "1f", 0, 0.5, 0.5], ["Mn", "1g", 0.5, 0, 0.5], ["O", "2m", 0.2257, 0, 0.6789], ["O", "2n", 0.2653, 0.5, 0.3242]], "relaxed_in": "r²SCAN+U (U = 1 eV on Ce and 1.7 eV on Mn)", "starting_structure": "a calculated one from the Alexandria database"}, "values": {"magnetic_order": "antiferromagnetic", "kind_of_order_is_decided_in_this_method": true, "net_moment_μB_per_formula_unit": 0.0, "site_moments_μB": {"Mn": [4.31, -4.31], "O2": [0.05, -0.05]}, "list_of_orders": [{"order": "the ground state's order (spins opposed in none of the Mn–Mn pairs at 3.55 Å, all at 5.79 Å and all at 6.76 Å)", "energy_meV_per_magnetic_atom": -0.6}, {"order": "spins opposed in none of the Mn–Mn pairs at 3.55 Å, all at 5.79 Å and none at 6.76 Å", "energy_meV_per_magnetic_atom": -0.6}, {"order": "spins opposed in none of the Mn–Mn pairs at 3.55 Å, none at 5.79 Å and all at 6.76 Å", "energy_meV_per_magnetic_atom": -0.1}, {"order": "parallel spins", "energy_meV_per_magnetic_atom": 0}, {"order": "spins opposed in all of the Mn–Mn pairs at 3.55 Å, none at 5.79 Å and all at 6.76 Å", "energy_meV_per_magnetic_atom": 1.8}]}, "ground_state": {"method": "r²SCAN+U", "program": "dft", "energy_above_hull_meV_per_atom": 57}, "notes_on_the_results": {"notes": ["By their coarse meshes of k-points, the list's energies can be several meV off.", "Spins are parallel out to 3.55 Å, and opposed in all of the Mn–Mn pairs at 5.79 Å and in all at 6.76 Å. The spins form alternating (1 0 −1) layers, 5.0 Å apart.", "This is the lowest state found from ten collinear starts. The list's distances and energies, per Mn, are from rougher runs with fewer k-points, on the structure relaxed from parallel spins. With the full k-points, and relaxed only where that promised a gain, this state lies 0.6 meV per Mn below parallel spins. Relaxing this order promised next to no gain, so its structure is the one to which the parallel start relaxed. The list leaves out further states, from +0.8 up."]}}